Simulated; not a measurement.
{"formula": "MnNi4Sn", "space_group": "C2/m", "property": "plasma frequency and Fermi velocity", "method": {"name": "r²SCAN", "program": "The DFT code and BoltzTraP2 26.3.1", "known_error": "In our tests on 28 metals, its plasma frequencies missed the measured ones by 13% in the median and were mostly too high, most of all in the magnets Fe and FeSn, at 1.7 and 2.6 times the measured."}, "notes": ["BoltzTraP2 interpolated the bands from 7567 irreducible k-points. The sums over the Fermi surface are at 300 K, without spin–orbit coupling. The plasma frequency is Drude's, unscreened. All electrons are taken to have one mean free path λ, which isn't calculated. Correlations that make electrons heavier are left out.", "These are the figures of the magnetic order that is given, and can change much with that order.", "The remaining notes are on the crystal's structure and ground state.", "r²SCAN can give a metal moments that are too large, or that the real one lacks, and can choose the wrong order."], "values": {"plasma_frequency_eV": 3.01, "rms_fermi_velocity_1e5_m_per_s": 2.92, "resistivity_times_mean_free_path_1e-16_ohm_m2": 17.4, "lowest_plasma_frequency_eV": 2.19, "highest_plasma_frequency_eV": 3.38, "resistivity_times_mean_free_path_along_best_axis_1e-16_ohm_m2": 14.2, "resistivity_times_mean_free_path_along_worst_axis_1e-16_ohm_m2": 30.0}, "structure": {"cell": {"a": 8.216, "b": 3.516, "c": 5.459, "beta": 108.52}, "sites": [["Mn", "2a", 0, 0, 0], ["Ni", "4i", 0.3293, 0, 0.151], ["Ni", "4i", 0.3334, 0, 0.6831], ["Sn", "2c", 0, 0, 0.5]], "relaxed_in": "r²SCAN", "starting_structure": "a calculated one from the Alexandria database"}, "ground_state": {"method": "r²SCAN", "program": "dft", "energy_above_hull_meV_per_atom": 96, "magnetic_order": "antiferromagnetic"}, "notes_on_the_results": {"notes": ["The plasma frequency is 3.38 eV along b, 3.30 at 9° from the normal to the ab plane and 2.19 at 9° from a, with a root mean square of 3.01. On their own k-mesh, these sums have 0.51 states per eV and atom at the Fermi level.", "The resistivity times λ is 14.2 × 10⁻¹⁶ Ω m² at 12° from the normal to the ab plane, 14.5 along b and 30.0 at 12° from a, with a harmonic mean of 17.4."]}, "run_times": {"this_property": ["r²SCAN single point with band energies, 34 runs (12 atoms, 560 k-points, spin-polarised): from 26 s to 74 s (both of those: bands at 397 k-points) on 16 vCPUs, summing to 23 min.", "BoltzTraP2, band interpolation and Boltzmann transport, 4 runs (12 atoms, 18 bands): from 7 s (140 irreducible k-points) to 69 s (2,781 irreducible k-points) on 4 vCPUs (AMD EPYC), summing to 1.7 min.", "BoltzTraP2, band interpolation and Boltzmann transport (12 atoms, 18 bands, 7,567 irreducible k-points): 2.6 min on 32 vCPUs (AMD EPYC).", "Together these used 7.6 vCPU-hours."]}}